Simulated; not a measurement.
{"molecule": "Ti(NMe2)(OH)2", "what": "How (dimethylamido)dihydroxotitanium ionises, takes up an electron and breaks into ions, in the gas", "formula": "C2H8NO2Ti", "ligands": {"NMe2": "dimethylamido", "OH": "hydroxo"}, "about": "Each species is calculated as one molecule in vacuum, in its lowest form found. Molecules are chosen to fill series, and some have never been made.", "series": ["The ions of M(NMe2)(OH)2, in the gas", "The ions of Ti(OH)2X, in the gas", "The ions of Ti(NMe2)X2, in the gas", "The ions of Ti(NMe2)ₙ(OH)2, in the gas", "The ions of Ti(NMe2)₃₋ₙ(OH)ₙ, in the gas", "The ions of Ti(NMe2)(OH)ₙ, in the gas", "Ions by the loss of NMe2 from M(NMe2)(OH)2, in the gas", "Ions by the loss of X from Ti(OH)2X, in the gas", "Ions by the loss of NMe2 from Ti(NMe2)X2, in the gas", "Ions by the loss of NMe2 from Ti(NMe2)₃₋ₙ(OH)ₙ, in the gas", "Ions by the loss of NMe2 from Ti(NMe2)(OH)ₙ, in the gas", "Ions by the loss of OH from M(NMe2)(OH)2, in the gas", "Ions by the loss of OH from Ti(OH)2X, in the gas", "Ions by the loss of X from Ti(NMe2)X2, in the gas", "Ions by the loss of OH from Ti(NMe2)ₙ(OH)2, in the gas", "Ions by the loss of OH from Ti(NMe2)₃₋ₙ(OH)ₙ, in the gas", "Ions by the loss of OH from Ti(NMe2)(OH)ₙ, in the gas"], "method": {"program": "PySCF 2.15.1, with density fitting. Our own code converges most of its orbitals, by direct minimisation, moves the atoms, and does some of its sums in a faster order.", "structures": "Relaxed in ωB97X-D3(BJ) and def2-TZVP (def2-SVP on C and H past 12 atoms), with core potentials beyond Kr, and with diffuse s and p functions for an anion. Differences of its forces gave the harmonic vibrations. Hirshfeld's charges and spins rest on spherical, spin-restricted Hartree–Fock atoms in their ground configurations, with fractional fillings.", "search": "A neutral's shapes, conformers and spins were searched with the learned potential OrbMol-v2, and then with DFT. Each ion was relaxed in its likely spins, first in def2-SVP, from the neutral's structure, from forms that the potential proposed and, with up to 8 atoms, from stretched and bent ones. NMe2⁺ also started with a hydrogen moved on to the radical's N, O or S. An ion is given in the lowest form that any start reached, even if its bonds changed. Other isomers weren't searched for, and may lie lower.", "energies": "Differences of single points on those structures, with all electrons and scalar relativity (X2C), in x2c-TZVPPall with diffuse s, p and d functions (on H, x2c-TZVPall with a diffuse s). Each electronic state is the lowest found in ωB97X-D3(BJ), and the other methods start from it. Open shells are unrestricted, and so is a singlet where that was found to lower it. The main method is ωB97M-V, whose VV10 term is added after convergence, and B2GP-PLYP is a double hybrid. Each species has the spin that is lowest in ωB97M-V, unless all three other functionals put another lower. PBE0, and r²SCAN more so, tend to spread a hole or an extra electron too widely, which makes such ions too stable. An anion counts only if it holds its electron, in ωB97M-V and at its own structure, since the energy of one that doesn't depends on the basis.", "CCSD(T)": "On BHandHLYP's determinant of the same state, in x2c-QZVPPall with diffuse s to f functions (on H, x2c-TZVPPall with diffuse s and p). The empty orbitals are cut to the natural ones with fillings over about 10⁻⁴, and MP2 adds the rest. The valence is correlated, with the outer core of groups 1 to 12 and the filled d shell of groups 13 and 14. It isn't extrapolated to a complete basis.", "shared_terms": "Every method's value includes the same spin–orbit shift, from two-component X2C with Boettger's screening, in a split-valence basis, with 30% exact and 70% non-collinear Slater exchange, whose spin part is scaled where a transition metal's spin would otherwise change. In tests that scaling itself lowered a state by up to 0.14 eV (2% of an ionisation energy), and which states had it isn't recorded. The shift can also miss much of a degenerate level's lowering, which matters most in small radicals of heavy metals. Adiabatic values and thresholds are for 0 K, with the same unscaled zero-point energies. Vertical ones have none. An affinity is positive where the anion lies below the neutral.", "neutrals_whose_search_was_refined_in_PBE0-D3(BJ)_in_dft": ["Ti(NMe2)(OH)2", "Ti(OH)2", "NMe2", "OH"]}, "checks_against_measurements": ["On 24 measured vertical ionisation energies of transition metals' compounds (d⁰ and d¹⁰ halides and oxides, metallocenes and two carbonyls), ωB97M-V is off by a mean of 0.22 eV (2.3%), which passes the limit of 5% that was set beforehand, as do its trends. It had no case like this one, so this counts as unchecked.", "On 23 measured adiabatic ionisation energies of transition metals' compounds (small oxides, carbonyls, Cp compounds and three monofluorides), ωB97M-V is off by a mean of 0.22 eV (2.9%), which passes the limit of 5% that was set beforehand, as do its trends. It had no case like this one, so this counts as unchecked.", "On 36 measured adiabatic electron affinities of transition metals' compounds (mostly oxides and carbonyls, with only two halides), ωB97M-V is off by a mean of 0.20 eV (9.8%), which passes the limit of 12% that was set beforehand, as do its trends. It had no case like this one, so this counts as unchecked.", "On 14 measured vertical detachment energies (two thirds of them of metal halides' closed-shell anions), ωB97M-V is off by a mean of 0.13 eV (2.7%), but that is too few to judge. It gave no value for 1 more. Its mean signed error is -2.0%, and its largest is 0.22 eV. Its differences between related molecules are 17% off, and 5 of the 5 that are clearly not zero have the right sign. The other methods' mean errors are PBE0-D3(BJ) 11.1% on 14, r²SCAN-D4 15.0% on 14, B2GP-PLYP-D3(BJ) 5.4% on 14, CCSD(T) 1.2% on 14.", "On 16 measured thresholds of dissociative ionisation (of halomethanes, three hydrides and three carbonyls), ωB97M-V is off by a mean of 0.25 eV (2.1%), which passes the limit of 3% that was set beforehand, as do its trends. It had no case like this one, so this counts as unchecked.", "Vertical affinities and the other thresholds have no check of their own."], "check_of_the_search": "120 of these molecules, of up to 25 atoms, were drawn at random and calculated again from other starts, with twice the search. Of 63 main-group ones, 59 kept their ionisation energies and adiabatic affinity within 0.05 eV (about 0.5% of an ionisation energy), and in 1 a value changed by over 0.2 eV or only one search found the ion. Of 57 with a transition metal, 54 kept their ionisation energies and adiabatic affinity within 0.05 eV (about 0.5% of an ionisation energy), and in none a value changed by over 0.2 eV or only one search found the ion.", "check_in_a_second_code": "Psi4 1.11 repeated ωB97M-V's single points for 56 small molecules drawn at random, from its own first guess and with no search for the electronic state. Of 99 adiabatic ionisation energies and affinities, 88 agree within 0.02 eV (about 0.2% of an ionisation energy, or 1% of an affinity), and 9 differ by over 0.1 eV. In 8 of those Psi4's total energies are the higher, as they would be if it stopped in a higher state. The median difference is 0.3 meV. ", "doubts": ["Some of these results are doubtful; see the notes after them."], "ionisation": {"vertical_ionisation_energy": {"eV": {"ωB97M-V": 6.86, "PBE0-D3(BJ)": 6.72, "r²SCAN-D4": 6.47, "B2GP-PLYP-D3(BJ)": 6.47, "CCSD(T)": 6.58}, "agreement": "They agree on its sign, and span 0.39 eV (6% of ωB97M-V's).", "of_which_eV": {"spin–orbit": 0.0}}, "adiabatic_ionisation_energy": {"eV": {"ωB97M-V": 6.65, "PBE0-D3(BJ)": 6.53, "r²SCAN-D4": 6.35, "B2GP-PLYP-D3(BJ)": 6.35, "CCSD(T)": 6.47}, "agreement": "They agree on its sign, and span 0.30 eV (5% of ωB97M-V's).", "of_which_eV": {"zero-point": 0.05, "spin–orbit": 0.0}}, "the_ion's_relaxation_from_the_neutral's_structure_in_ωB97M-V_eV": -0.26, "the_orbital_that_is_emptied_in_ωB97M-V": {"percent_on": {"Ti 3d": 77, "Ti 4s": 16, "beyond the free atoms' filled and partly filled shells": 5}, "rms_radius_Å": 1.2, "without_that_electron_it_is_a": "singlet"}}, "attachment": {"adiabatic_electron_affinity": {"eV": {"ωB97M-V": 0.05, "PBE0-D3(BJ)": -0.05, "r²SCAN-D4": 0.03, "B2GP-PLYP-D3(BJ)": 0.06, "CCSD(T)": 0.2}, "agreement": "They leave its sign open, as one is within 0.05 eV of zero, and span 0.25 eV.", "of_which_eV": {"zero-point": 0.08, "spin–orbit": 0.0}}, "anion's_vertical_detachment_energy": {"eV": {"ωB97M-V": 0.6, "PBE0-D3(BJ)": 0.45, "r²SCAN-D4": 0.47, "B2GP-PLYP-D3(BJ)": 0.61, "CCSD(T)": 0.74}, "agreement": "They agree on its sign, and span 0.29 eV (48% of ωB97M-V's).", "of_which_eV": {"spin–orbit": 0.0}}, "the_extra_electron's_orbital_in_the_relaxed_anion_in_ωB97M-V": {"percent_on": {"Ti 3d": 62, "Ti 4s": 28, "beyond the free atoms' filled and partly filled shells": 5}, "rms_radius_Å": 1.9, "without_that_electron_it_is_a": "doublet"}, "notes": ["At the neutral's structure, Ti(NMe2)(OH)2⁻ isn't bound in these calculations, so no vertical affinity is given."]}, "breaking": {"a_threshold_is": "The least energy that an electron has to bring, for two parts at rest in their lowest forms. An ion can appear later than that, since no barrier or rate of breaking is calculated, and attachment happens only at the molecule's resonances, which aren't calculated either. A negative threshold means that the step gives out energy. To break a bond into neutrals or an ion pair, an electron usually has to excite the molecule first, which can take several eV more than the energy given. Only the breaks that are listed were calculated, and another, such as one within a ligand or the loss of H2 or HX, may need less.", "breaks": [{"parts": [{"species": "Ti(OH)2", "name": "dihydroxotitanium", "spins": {"Ti(OH)2": "triplet"}, "notes": ["Its ions weren't calculated here."]}, {"species": "NMe2", "name": "dimethylaminyl radical", "spins": {"NMe2": "doublet", "NMe2⁺": "singlet", "NMe2⁻": "singlet"}, "in_ωB97M-V_eV": {"adiabatic ionisation energy, to NMe2⁺ (rearranged)": 5.76, "adiabatic electron affinity": 0.47}, "notes": ["NMe2⁺ has 1 stretched or broken C–H bond (1.97 Å) and 1 new N–H contact at a bonding distance (1.02 Å).", "In the search's def2-SVP, the lowest form with the neutral's bonds is a triplet 3.2 eV higher, which may not be a minimum."]}], "thresholds": [{"bond dissociation energy at 0 K": "Ti(NMe2)(OH)2 → Ti(OH)2 + NMe2", "eV": {"ωB97M-V": 3.47, "PBE0-D3(BJ)": 3.43, "r²SCAN-D4": 3.5, "B2GP-PLYP-D3(BJ)": 3.54, "CCSD(T)": 3.75}, "agreement": "They agree on its sign, and span 0.32 eV (9% of ωB97M-V's).", "of_which_eV": {"zero-point": -0.11, "spin–orbit": 0.0}}, {"dissociative ionisation": "e⁻ + Ti(NMe2)(OH)2 → Ti(OH)2 + NMe2⁺ (rearranged) + 2 e⁻", "eV": {"ωB97M-V": 9.22, "PBE0-D3(BJ)": 9.32, "r²SCAN-D4": 9.49, "B2GP-PLYP-D3(BJ)": 9.27, "CCSD(T)": 9.48}, "agreement": "They agree on its sign, and span 0.27 eV (3% of ωB97M-V's).", "of_which_eV": {"zero-point": 0.04, "spin–orbit": 0.0}, "dissociation_energy_of_Ti(NMe2)(OH)2⁺_into_these_in_ωB97M-V_eV": 2.58}, {"dissociative attachment": "e⁻ + Ti(NMe2)(OH)2 → Ti(OH)2 + NMe2⁻", "eV": {"ωB97M-V": 3.0, "PBE0-D3(BJ)": 3.03, "r²SCAN-D4": 3.1, "B2GP-PLYP-D3(BJ)": 3.08, "CCSD(T)": 3.24}, "agreement": "They agree on its sign, and span 0.24 eV (8% of ωB97M-V's).", "of_which_eV": {"zero-point": -0.19, "spin–orbit": 0.0}, "dissociation_energy_of_Ti(NMe2)(OH)2⁻_into_these_in_ωB97M-V_eV": 3.05}]}, {"parts": [{"species": "Ti(NMe2)(OH)", "name": "(dimethylamido)(hydroxo)titanium", "spins": {"Ti(NMe2)(OH)": "triplet", "Ti(NMe2)(OH)⁺": "doublet", "Ti(NMe2)(OH)⁻": "doublet"}, "in_ωB97M-V_eV": {"adiabatic ionisation energy": 6.12, "adiabatic electron affinity": 0.43}}, {"species": "OH", "name": "hydroxyl radical", "spins": {"OH": "doublet", "OH⁺": "triplet", "OH⁻": "singlet"}, "in_ωB97M-V_eV": {"adiabatic ionisation energy": 12.98, "adiabatic electron affinity": 1.7}}], "thresholds": [{"bond dissociation energy at 0 K": "Ti(NMe2)(OH)2 → Ti(NMe2)(OH) + OH", "eV": {"ωB97M-V": 5.27, "PBE0-D3(BJ)": 5.14, "r²SCAN-D4": 5.26, "B2GP-PLYP-D3(BJ)": 5.31, "CCSD(T)": 5.47}, "agreement": "They agree on its sign, and span 0.33 eV (6% of ωB97M-V's).", "of_which_eV": {"zero-point": -0.13, "spin–orbit": 0.0}}, {"dissociative ionisation": "e⁻ + Ti(NMe2)(OH)2 → Ti(NMe2)(OH)⁺ + OH + 2 e⁻", "eV": {"ωB97M-V": 11.39, "PBE0-D3(BJ)": 11.28, "r²SCAN-D4": 11.4, "B2GP-PLYP-D3(BJ)": 11.41, "CCSD(T)": 11.61}, "agreement": "They agree on its sign, and span 0.33 eV (3% of ωB97M-V's).", "of_which_eV": {"zero-point": -0.1, "spin–orbit": 0.0}, "dissociation_energy_of_Ti(NMe2)(OH)2⁺_into_these_in_ωB97M-V_eV": 4.74}, {"dissociative ionisation": "e⁻ + Ti(NMe2)(OH)2 → Ti(NMe2)(OH) + OH⁺ + 2 e⁻", "eV": {"ωB97M-V": 18.24, "PBE0-D3(BJ)": 18.1, "r²SCAN-D4": 18.25, "B2GP-PLYP-D3(BJ)": 18.24, "CCSD(T)": 18.39}, "agreement": "They agree on its sign, and span 0.29 eV (2% of ωB97M-V's).", "of_which_eV": {"zero-point": -0.17, "spin–orbit": 0.0}, "dissociation_energy_of_Ti(NMe2)(OH)2⁺_into_these_in_ωB97M-V_eV": 11.6}, {"dissociative attachment": "e⁻ + Ti(NMe2)(OH)2 → Ti(NMe2)(OH)⁻ + OH", "eV": {"ωB97M-V": 4.84, "PBE0-D3(BJ)": 4.86, "r²SCAN-D4": 5.03, "B2GP-PLYP-D3(BJ)": 5.07, "CCSD(T)": 4.98}, "agreement": "They agree on its sign, and span 0.23 eV (5% of ωB97M-V's).", "of_which_eV": {"zero-point": -0.17, "spin–orbit": 0.0}, "dissociation_energy_of_Ti(NMe2)(OH)2⁻_into_these_in_ωB97M-V_eV": 4.89}, {"dissociative attachment": "e⁻ + Ti(NMe2)(OH)2 → Ti(NMe2)(OH) + OH⁻", "eV": {"ωB97M-V": 3.56, "PBE0-D3(BJ)": 3.56, "r²SCAN-D4": 3.64, "B2GP-PLYP-D3(BJ)": 3.57, "CCSD(T)": 3.69}, "agreement": "They agree on its sign, and span 0.13 eV (4% of ωB97M-V's).", "of_which_eV": {"zero-point": -0.13, "spin–orbit": 0.0}, "dissociation_energy_of_Ti(NMe2)(OH)2⁻_into_these_in_ωB97M-V_eV": 3.62}, {"ion pair": "e⁻ + Ti(NMe2)(OH)2 → Ti(NMe2)(OH)⁺ + OH⁻ + e⁻", "eV": {"ωB97M-V": 9.69, "PBE0-D3(BJ)": 9.71, "r²SCAN-D4": 9.79, "B2GP-PLYP-D3(BJ)": 9.67, "CCSD(T)": 9.83}, "agreement": "They agree on its sign, and span 0.16 eV (2% of ωB97M-V's).", "of_which_eV": {"zero-point": -0.1, "spin–orbit": 0.0}}]}], "notes": ["Some or all of the channels that give an ion of Ti(OH)2 are missing here, and they may need much less than those given."]}, "structures": [{"species": "Ti(NMe2)(OH)2", "spin": "doublet", "⟨S²⟩_in_ωB97M-V": 0.75, "in_ωB97X-D3(BJ)": {"parts": [{"part": "Ti", "count": 1, "Hirshfeld_charge_e": 0.54, "Hirshfeld_spin": 0.99}, {"part": "NMe2", "count": 1, "distances_Å": {"Ti–N": 1.892}, "Hirshfeld_charge_e": -0.11, "Hirshfeld_spin": -0.01}, {"part": "OH", "count": 2, "distances_Å": {"Ti–O": 1.818}, "Hirshfeld_charge_e": -0.22, "Hirshfeld_spin": 0.01}], "angles_degrees": {"N–Ti–O": [116], "O–Ti–O": [128]}, "zero_point_energy_eV": 2.922, "atoms_Å": "Ti 0.000 0.000 0.000; C -0.393 0.016 2.925; N -0.691 -0.613 1.651; C -1.573 -1.759 1.774; H -1.313 0.380 3.421; H 0.278 0.876 2.779; H 0.103 -0.691 3.619; H -1.129 -2.545 2.415; H -1.769 -2.199 0.784; H -2.546 -1.475 2.219; O -0.513 -0.934 -1.473; H -0.554 -1.137 -2.407; O 1.093 1.450 0.085; H 1.669 2.128 -0.265"}}, {"species": "Ti(NMe2)(OH)2⁺", "spin": "singlet", "spins_relaxed": ["singlet", "triplet"], "starts_relaxed": {"by the learned potential": 34, "by DFT": 3}, "in_ωB97X-D3(BJ)": {"parts": [{"part": "Ti", "count": 1, "Hirshfeld_charge_e": 0.93}, {"part": "NMe2", "count": 1, "distances_Å": {"Ti–N": 1.806}, "Hirshfeld_charge_e": 0.23}, {"part": "OH", "count": 2, "distances_Å": {"Ti–O": 1.756}, "Hirshfeld_charge_e": -0.08}], "angles_degrees": {"N–Ti–O": [114], "O–Ti–O": [132]}, "zero_point_energy_eV": 2.976, "atoms_Å": "Ti 0.000 0.000 0.000; C -0.359 0.054 2.858; N -0.664 -0.588 1.574; C -1.560 -1.745 1.679; H -1.292 0.402 3.328; H 0.312 0.911 2.711; H 0.126 -0.673 3.528; H -1.102 -2.511 2.325; H -1.750 -2.179 0.687; H -2.517 -1.433 2.125; O -0.544 -0.918 -1.394; H -0.596 -1.107 -2.339; O 1.017 1.424 0.141; H 1.567 2.133 -0.213"}}, {"species": "Ti(NMe2)(OH)2⁻", "spin": "singlet", "spins_relaxed": ["singlet", "triplet"], "electronic_energies_of_other_low_spins_over_this_one_eV": {"triplet": {"ωB97M-V": 0.14, "PBE0-D3(BJ)": -0.04, "r²SCAN-D4": 0.1, "B2GP-PLYP-D3(BJ)": 0.19}}, "starts_relaxed": {"by the learned potential": 60, "by DFT": 5}, "in_ωB97X-D3(BJ)": {"parts": [{"part": "Ti", "count": 1, "Hirshfeld_charge_e": 0.06}, {"part": "NMe2", "count": 1, "distances_Å": {"Ti–N": 1.955}, "Hirshfeld_charge_e": -0.36}, {"part": "OH", "count": 2, "distances_Å": {"Ti–O": 1.886}, "Hirshfeld_charge_e": -0.35}], "angles_degrees": {"N–Ti–O": [117], "O–Ti–O": [124]}, "zero_point_energy_eV": 2.843, "atoms_Å": "Ti 0.000 0.000 0.000; C -0.559 0.085 2.952; N -0.826 -0.546 1.686; C -1.747 -1.645 1.811; H -1.478 0.511 3.416; H 0.162 0.910 2.827; H -0.126 -0.625 3.695; H -1.370 -2.436 2.501; H -1.917 -2.118 0.830; H -2.739 -1.325 2.205; O -0.297 -1.104 -1.500; H -0.988 -0.641 -2.005; O 1.336 1.330 0.085; H 0.888 2.148 -0.190"}}], "notes_on_the_results": {"doubts": ["The methods disagree on the spin of Ti(NMe2)(OH)2⁻: the triplet is lower in PBE0-D3(BJ), by up to 0.04 eV. The relaxed Ti(NMe2)(OH)2⁻ is taken as the singlet in every method.", "In the reference determinant of CCSD(T), Ti(NMe2)(OH)⁻ is a mixture of spins (⟨S²⟩ is 1.08, against 0.75 for a pure doublet), which makes CCSD(T) and B2GP-PLYP-D3(BJ) less sure."]}, "run_times": ["ωB97X-D3(BJ) relaxations of a neutral species, with its vibrations, and its single points in four functionals and with spin–orbit coupling, and its ions at that structure, its Hartree–Fock orbitals and its dipole in small fields, in PySCF (14 atoms): 1,290 s on 8 vCPUs (AMD EPYC).", "CCSD(T) in a quadruple-zeta basis, in PySCF, 11 runs (12 to 14 atoms): 494 to 6,172 s each on 16 vCPUs (AMD EPYC, Intel Xeon).", "search over the ions' shapes, conformers and spins, with the learned potential OrbMol-v2, 3 runs (9 to 14 atoms): 76 to 104 s each on 4 vCPUs (AMD EPYC).", "ωB97X-D3(BJ) relaxations of a cation, with its vibrations, and its single points in four functionals and with spin–orbit coupling, in PySCF (14 atoms): 831 s on 8 vCPUs (AMD EPYC).", "ωB97X-D3(BJ) relaxations of an anion, with its vibrations, and its single points in four functionals and with spin–orbit coupling, in PySCF (14 atoms): 812 s on 8 vCPUs (AMD EPYC).", "ωB97X-D3(BJ) relaxations of a neutral species, with its vibrations, and its single points in four functionals and with spin–orbit coupling, in PySCF (5 atoms): 283 s on 4 vCPUs (AMD EPYC).", "CCSD(T) in a quadruple-zeta basis, in PySCF (5 atoms): 172 s on 8 vCPUs (AMD EPYC).", "ωB97X-D3(BJ) relaxations of a neutral species, with its vibrations, and its single points in four functionals and with spin–orbit coupling, and its ions at that structure, its Hartree–Fock orbitals and its dipole in small fields, in PySCF, 3 runs (2 to 12 atoms): 21 to 3,957 s each on 4 vCPUs (AMD EPYC).", "CCSD(T) in a quadruple-zeta basis, in PySCF, 6 runs (2 to 9 atoms): 8 to 250 s each on 4 vCPUs (AMD EPYC, Intel Xeon).", "ωB97X-D3(BJ) relaxations of a cation, with its vibrations, and its single points in four functionals and with spin–orbit coupling, in PySCF, 3 runs (2 to 12 atoms): 16 to 967 s each on 4 vCPUs (AMD EPYC, Intel Xeon).", "ωB97X-D3(BJ) relaxations of an anion, with its vibrations, and its single points in four functionals and with spin–orbit coupling, in PySCF, 3 runs (2 to 12 atoms): 16 to 2,766 s each on 4 vCPUs (AMD EPYC).", "search over shapes, conformers and spins, with the learned potential OrbMol-v2 (12 atoms): 81 s on 4 vCPUs (AMD EPYC)."]}